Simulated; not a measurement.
{"material": "amorphous Ga₄₀Sn₃₃In₂₇ oxide", "nominal_atomic_percent": {"Ga": 15.01, "In": 10.13, "O": 62.48, "Sn": 12.38}, "how_its_cells_were_made": "The learned potential PET-MAD-S 1.6 cooled 6 melts of about 98 atoms (starting temperature 3500 to 4100 K) at 76 to 90 K/ps, with its pressure corrected to DFT's, to 45% of their starting temperature, and then to 300 K in a few ps. VASP, in r²SCAN+rVV10 without spin, then relaxed each glass's atoms and volume at 0 K. Springs kept the hot anions from pairing. So fast a quench leaves more disorder than a real glass has, and the composition may really crystallise or unmix.", "cell": "Number 3 of 6. One cell's values scatter about the glass's.", "atoms_in_the_cell": {"Ga": 14, "In": 10, "O": 62, "Sn": 13}, "structure": {"method": "A learned potential's quench, last relaxed in r²SCAN+rVV10 by our DFT code.", "cubic_cell_side_angstrom": 10.85, "positions_angstrom": {"Ga": [[0.15, 9.17, 9.68], [1.98, 3.59, 6.31], [4.58, 9.81, 2.64], [7.92, 10.06, 4.76], [8.04, 8.57, 10.23], [0.11, 4.51, 4.15], [10.37, 5.39, 7.33], [7.57, 7.62, 6.93], [8.05, 0.13, 2.06], [8.62, 2.91, 7.33], [3.68, 4.22, 4.13], [3.43, 9.6, 8.37], [10.78, 7.97, 7.13], [9.1, 3.35, 1.65]], "In": [[5.94, 2.29, 2.23], [3.78, 1.72, 7.89], [1.99, 9.4, 5.03], [5.26, 7.02, 4.29], [3.2, 4.48, 0.68], [0.67, 3.16, 9.66], [10.43, 1.39, 4.14], [5.55, 4.91, 6.88], [2.32, 7.06, 2.84], [2.73, 6.75, 6.8]], "O": [[8.03, 10.38, 9.51], [5.22, 1.39, 9.78], [2.46, 10.22, 0.81], [9.85, 4.03, 8.35], [7.55, 3.41, 2.91], [4.17, 2.58, 3.29], [2.77, 0.34, 9.09], [7.26, 9.36, 6.34], [5.26, 3.61, 0.65], [2.54, 2.57, 0.09], [9.64, 10.52, 5.24], [3.3, 4.91, 5.98], [1.22, 0.48, 5.59], [7.85, 2.54, 9.18], [1.84, 3.38, 4.33], [7.56, 4.0, 6.26], [0.45, 7.9, 5.4], [2.03, 3.1, 8.07], [0.9, 6.58, 7.87], [3.4, 5.27, 2.62], [0.52, 4.77, 5.94], [5.17, 3.21, 7.93], [4.49, 8.79, 9.74], [9.06, 4.98, 0.85], [8.12, 1.0, 7.13], [7.8, 1.63, 0.99], [1.11, 4.93, 10.8], [3.85, 6.31, 10.62], [1.86, 8.66, 9.38], [6.44, 5.19, 9.07], [9.8, 0.15, 2.56], [10.06, 2.34, 6.07], [3.27, 7.46, 4.7], [3.82, 8.25, 1.91], [5.42, 4.72, 4.67], [3.4, 2.2, 5.94], [4.9, 0.45, 1.58], [4.89, 10.62, 7.49], [9.77, 7.77, 10.04], [10.48, 1.33, 8.75], [1.27, 7.49, 0.96], [9.25, 6.92, 7.09], [10.49, 10.42, 0.04], [9.3, 5.63, 4.41], [8.41, 8.43, 3.98], [7.15, 0.43, 3.62], [3.56, 10.44, 4.06], [0.59, 5.99, 3.12], [1.36, 1.06, 2.87], [2.61, 8.86, 6.92], [6.64, 6.55, 5.83], [10.17, 3.19, 3.17], [5.95, 8.78, 3.31], [6.85, 7.33, 0.22], [10.48, 9.57, 7.91], [7.75, 9.47, 1.11], [0.92, 8.91, 3.16], [10.21, 2.44, 0.35], [4.58, 6.65, 7.75], [6.97, 8.17, 8.61], [9.47, 7.44, 1.89], [6.72, 6.17, 3.01]], "Sn": [[6.79, 10.57, 7.92], [6.09, 3.28, 9.71], [9.05, 1.19, 10.17], [5.51, 6.9, 9.56], [7.44, 7.79, 2.16], [2.78, 1.45, 4.22], [10.15, 7.46, 3.79], [2.96, 8.16, 0.1], [10.31, 0.52, 6.93], [0.69, 10.39, 1.77], [7.48, 4.81, 4.37], [10.53, 6.25, 0.57], [3.61, 0.9, 0.05]]}}, "density": {"method": "The volume that VASP's r²SCAN+rVV10 gave after the learned potential's quench.", "known_error": "It was 4% from the measured density (root mean square) in 45 oxide glasses and dense films.", "g_per_cm3": 6.06}, "thermal_conductivity": {"method": "Calculated by the harmonic theory of Allen and Feldman, in r²SCAN+rVV10 without spin, by our plane-wave PAW DFT code. That relaxed the cell's atoms again at its volume, to 0.003 eV/Å, and found its force constants by perturbation theory, at 500 eV and Γ. They were interpolated to 4×4×4 wavevectors, with the long-ranged forces of the Born charges. A mode's diffusivity sums its couplings to the others by the heat flux, and we gave that sum's delta function a Gaussian's standard deviation of 1.1 meV, which is four spacings of the lower half of the modes. The modes have Bose–Einstein statistics, and the structure is frozen at every temperature. Anharmonicity, the long free paths of sound waves, any electrons' heat and a film's interfaces are left out.", "known_error": "It usually reads low, and it failed its check on films. For about 55 bulk oxide glasses at room temperature, it gave a median 0.8 of the measured value, and 0.65 to 1.1 for eight in ten. About a quarter of those were measured as diffusivities, which we multiplied by our own heat capacities. For 19 oxide and nitride films the median was 0.8 too, but that range was 0.5 to 1.6, and it predicted the changes between one laboratory's films no better than assuming none. In–Zn and In–Ga–Zn oxides read 0.45 to 0.75, and no oxide of Hf or Zr could be checked. Other temperatures are nearly unchecked, and the cold values can be much lower still, as Si₃N₄'s was at 100 K.", "at_300_k_w_per_m_k": 0.776, "along_x_y_and_z_at_300_k_w_per_m_k": [0.743, 0.79, 0.795], "by_temperature_w_per_m_k": {"100 K": 0.432, "150 K": 0.57, "200 K": 0.664, "250 K": 0.73, "300 K": 0.776, "400 K": 0.833, "500 K": 0.864, "600 K": 0.883}}, "dielectric_response": {"method": "Perturbation theory in r²SCAN+rVV10 by our DFT code, on a shifted 2×2×2 mesh, with the ions' part from the harmonic modes at Γ. One soft mode can dominate that part in a cell.", "known_error": "These weren't themselves checked against measurements. In 356 oxide cells both constants were a median 2% above those of a method in VASP, whose static constant erred by about 25% against measured oxides. That one was 1.6 to 1.8 times too high for five of nine films with much La or Zr, and only 0.4 to 0.6 of the four highest measured constants, those of Nb₂O₅, SrTa₂O₆, LaLuO₃ and a bismuth borate.", "electronic_dielectric_constant": 4.0, "static_dielectric_constant": 12.3, "mean_born_charges_e": {"Ga": 3.0, "In": 3.28, "O": -2.05, "Sn": 4.0}}, "run_times": ["r²SCAN+rVV10 relaxation, perturbation theory with a field and Allen–Feldman sums in our DFT code (99 atoms): 432 s on 16 vCPUs (AMD EPYC)."]}